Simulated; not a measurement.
{"formula": "Bi2ScGaO6", "space_group": "P2_1/c", "property": "band gap", "method": {"name": "HSE06, without phonons or spin–orbit coupling, but for the values that name the coupling", "program": "dft", "known_error": "In our tests on 56 compounds of Tl, Pb or Bi, HSE06 without spin–orbit coupling missed the measured gap by 0.5 eV on average, and was usually too wide."}, "notes": ["HSE06's band edges were sought on its k-mesh, at points where the ground state's bands lie at or near their edges, and where its own levels pointed to a narrower gap. So a place that symmetry doesn't fix is usually taken from those bands, and is only rough.", "The change that spin–orbit coupling makes to the gap is from HSE06 made self-consistent with it.", "In our tests on 16 gaps under 4 eV, HSE06 with the coupling was 0.2 eV narrower than measured on average, and it can be 1 eV narrower in an ionic crystal.", "Coordinates of k are in the reciprocal axes of the conventional cell."], "structure": {"cell": {"a": 5.471, "b": 5.72, "c": 9.592, "beta": 124.7}, "sites": [["Bi", "4e", 0.2405, 0.0448, 0.749], ["Sc", "2a", 0, 0, 0], ["Ga", "2d", 0.5, 0, 0.5], ["O", "4e", 0.1511, 0.1905, 0.4528], ["O", "4e", 0.2667, 0.7036, 0.4514], ["O", "4e", 0.3575, 0.0289, 0.2571]], "relaxed_in": "r²SCAN", "starting_structure": "a calculated one from the Alexandria database"}, "values": {"band_gap_eV": 3.93, "gap_type": "indirect", "valence_top_at": "near k = (0, 0.37, 0)", "conduction_bottom_at": "zone-boundary point k = (0.5, 0, 0)", "least_direct_gap_eV": 4.06, "least_direct_gap_at": "Γ", "band_gap_with_spin_orbit_eV": 3.31, "least_direct_gap_with_spin_orbit_eV": 3.45}, "ground_state": {"method": "r²SCAN", "program": "dft", "energy_above_hull_meV_per_atom": 57, "band_gap_eV": 3.23, "band_gap_with_spin_orbit_eV": 2.65, "magnetic_order": "none"}, "run_times": {"this_property": ["HSE06 single point with band energies, 2 runs (20 atoms): 22 s (18 k-points, bands at 2 k-points) and 30 s (24 k-points, bands at 7 k-points) on 16 vCPUs (AMD EPYC).", "HSE06+SOC single point with band energies (20 atoms, 18 k-points, bands at 2 k-points): 1.9 min on 32 vCPUs (AMD EPYC).", "Together these used 75 vCPU-minutes."]}}